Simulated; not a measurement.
{"formula": "Sc5Mg2Ir2Au", "space_group": "P4/mbm", "property": "Mössbauer parameters", "of": {"nucleus": "197Au"}, "method": {"name": "r²SCAN", "program": "dft", "known_error": "In our tests on ten salts, and no alloy, its splittings missed the measured ones by 0.4 mm/s on average, and by as much where they were small."}, "notes": ["The parameters are for atoms at rest. They are calculated with harder PAW data than usual. Velocities are for the γ ray of 77.3 keV.", "Spin–orbit coupling is left out, which can move the gradients at and beside Ir and Au. In our tests it moved some heavy elements' by next to nothing, and Bi's in Bi₂Se₃ by over half.", "The line was fitted to shifts from −1.47 to +2.45 mm/s, so one outside that range may be further off."], "caution": "Some of these results are doubtful; see the notes after them.", "values": {"sites": {"Au": {"isomer_shift_mm_per_s": null, "quadrupole_splitting_mm_per_s": null}}}, "structure": {"cell": {"a": 10.987, "c": 3.487}, "sites": [["Sc", "2c", 0, 0.5, 0.5], ["Sc", "8j", 0.0726, 0.2014, 0.5], ["Mg", "4g", 0.1741, 0.6741, 0], ["Ir", "4g", 0.3686, 0.8686, 0], ["Au", "2a", 0, 0, 0]], "relaxed_in": "r²SCAN", "starting_structure": "a calculated one from the Alexandria database"}, "ground_state": {"method": "r²SCAN", "program": "dft", "energy_above_hull_meV_per_atom": 86, "magnetic_order": "none"}, "notes_on_the_results": {"notes": ["At Au the isomer shift comes out as +6.92 mm/s.", "At Au the quadrupole splitting comes out as 0.09 mm/s in size. That isn't given as a value, since a coarser mesh of k-points changes it by 0.29 mm/s.", "The isomer shift is against a source in Pt, from the density at the nucleus by a straight line that is fitted to the measured shifts of 12 sites. It misses those by nearly a fifth of their range, so the shift isn't given as a value."]}, "run_times": {"this_property": ["r²SCAN single point with electric field gradients, 2 runs (20 atoms, 800 eV cutoff): 73 s (224 k-points) and 2.1 min (450 k-points) on 16 vCPUs (Intel Xeon)."]}}